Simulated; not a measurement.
{"formula": "LuSF", "space_group": "R-3m", "property": "electronic permittivity and Born charges", "method": {"name": "HSE06 perturbation theory, with the ions held, on the structure from r²SCAN", "program": "dft", "known_error": "In our tests of HSE06 on 19 crystals without moments, the electronic permittivity was typically 2% from the measured one, and at worst 35% too low."}, "notes": ["The indices and the reflectance, at normal incidence, hold well below the gap and above the vibrations, and the polarisability is by Clausius and Mossotti's relation. A single permittivity is a mean over directions, and the single index and the reflectance follow from the mean electronic permittivity. The principal indices are listed lowest first, and the birefringence is their spread.", "Tensors have x along a and y in the plane of a and b, and a Born tensor is that of the atom at its site's listed position, with a row for each direction of the field. An element's sites are numbered in the structure's order.", "The structure's stability wasn't tested in HSE06.", "The remaining notes are on the crystal's structure and ground state.", "A real form can lie above another if it is made at high pressure or temperature. DFT can also misrank two forms, as r²SCAN puts rutile above anatase, and hcp Co above bcc.", "The gap in r²SCAN is typically 20 to 30% too narrow, by our tests."], "caution": "Some of these results are doubtful; see the notes after them.", "structure": {"cell": {"a": 3.913, "c": 24.841}, "sites": [["Lu", "3a", 0, 0, 0], ["Lu", "3b", 0, 0, 0.5], ["S", "6c", 0, 0, 0.1088], ["F", "6c", 0, 0, 0.3189]], "relaxed_in": "r²SCAN", "starting_structure": "a measured one from the Crystallography Open Database"}, "values": {"electronic_permittivity": 4.36, "refractive_index": 2.09, "principal_refractive_indices": [2.085, 2.085, 2.096], "birefringence": 0.011, "reflectance_below_the_gap": 0.124, "electronic_polarisability_Å3_per_formula_unit": 6.92, "electronic_permittivity_tensor": [[4.35, 0, 0], [0, 4.35, 0], [0, 0, 4.39]], "born_charges_e": [{"site": "Lu1", "mean": 4.15, "tensor": [[3.62, 0, 0], [0, 3.62, 0], [0, 0, 5.21]]}, {"site": "Lu2", "mean": 3.39, "tensor": [[4.01, 0, 0], [0, 4.01, 0], [0, 0, 2.15]]}, {"site": "S", "mean": -2.29, "tensor": [[-2.19, 0, 0], [0, -2.19, 0], [0, 0, -2.49]]}, {"site": "F", "mean": -1.48, "tensor": [[-1.63, 0, 0], [0, -1.63, 0], [0, 0, -1.19]]}]}, "ground_state": {"method": "r²SCAN", "program": "dft", "energy_above_hull_meV_per_atom": 22, "magnetic_order": "none"}, "notes_on_the_results": {"notes": ["Those differ slightly, which adds to the error of any difference between the runs, and can by itself fail a check.", "The field's first k-mesh was too coarse, so HSE06's response is from a finer one.", "The remaining notes are on the crystal's structure and ground state.", "The crystal lies 22 meV per atom above another structure of this formula, one from our own calculations in space group Pnma."]}, "run_times": {"this_property": ["HSE06 single point (6 atoms, 25 k-points): 6 s on 16 vCPUs (AMD EPYC).", "HSE06 DFPT permittivity and Born charges with their ground state (6 atoms, 25 k-points): 2.7 min on 16 vCPUs (AMD EPYC).", "HSE06 DFPT permittivity and Born charges with their ground state (6 atoms, 100 k-points, further k-points of its own for the field's response): 50 s on 16 vCPUs (AMD EPYC).", "Together these used 58 vCPU-minutes."]}}